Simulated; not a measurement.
{"formula": "TbCoSi", "space_group": "P4/nmm", "property": "Bader charges", "method": {"name": "r²SCAN, with Bader's analysis of the density", "program": "our DFT code", "known_error": "In our tests on ten compounds of lanthanides with 4f in the core, our DFT code's charge on the lanthanide was 0.03 to 0.08 e higher than VASP's, and no other element's differed by more."}, "notes": ["A Bader charge is not an oxidation state: in a salt it's usually smaller, and in an alloy it also counts how the atoms share the space.", "Our own script averages the atoms' charges, and gives any maximum of the density on a bond between two like atoms of a non-metal or metalloid to those atoms.", "Electrons between the atoms, as in an electride, count as an atom's unless the density has a maximum there.", "The remaining notes are on the crystal's structure and ground state.", "Tb is calculated as trivalent, with its 4f electrons held in the core, so their moment and levels are left out. Its PAW file is pslibrary's, regenerated with an added f projector that was set by agreement with VASP.", "r²SCAN can give a metal moments that are too large, or that the real one lacks, and can choose the wrong order."], "caution": "The crystal's structure or ground state is in some doubt; see the notes after the results.", "values": {"mean_charges_e": {"Tb": 1.41, "Co": -0.58, "Si": -0.83}, "mean_basin_volumes_Å3": {"Tb": 18.4, "Co": 13.5, "Si": 20.9}}, "structure": {"origin_choice": 2, "cell": {"a": 4.017, "c": 6.541}, "sites": [["Tb", "2c", 0.25, 0.25, 0.3133], ["Co", "2a", 0.75, 0.25, 0], ["Si", "2c", 0.25, 0.25, 0.8154]], "relaxed_in": "r²SCAN", "starting_structure": "a calculated one from the Materials Project"}, "ground_state": {"method": "r²SCAN", "program": "our DFT code", "energy_above_hull_meV_per_atom": 0, "magnetic_order_without_4f_moments": "antiferromagnetic"}, "notes_on_the_results": {"notes": ["The remaining notes are on the crystal's structure and ground state.", "Learned potentials relaxed some other structures of this formula and put them higher, and DFT didn't calculate them, so one may still be lower.", "In its magnetic order, a distortion strains the crystal by up to 1.0%, which is averaged out in the structure that is given."]}, "run_times": {"this_property": ["Our DFT code, r²SCAN single point with Bader charges (12 atoms, 420 k-points, spin-polarised): 50 s on 16 vCPUs (AMD EPYC)."]}}